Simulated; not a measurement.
{"formula": "ZnInGeAs3", "space_group": "Cm", "property": "point defect", "of": {"defect": "Sn on In's site"}, "method": {"name": "r²SCAN+rVV10 supercell at one k-point, searched from several starting structures in PBEsol, corrected for its size, and set against HSE06's band edges", "program": "VASP 6.6.1, with our DFT code for the band edges and the permittivity, and pydefect 0.10.1 for the correction", "known_error": "Twenty donors' levels were 0.15 eV from measured ones on average, but the seven deeper than 0.1 eV were 0.4 off and the worst 1.4; formation energies were 0.5 eV off for Schottky and Frenkel pairs, nearly all in halides, and a like calculation of neutral oxygen vacancies was 0.8 eV off; those tests had no host whose gap r²SCAN closes."}, "caution": "Some of these results are doubtful; see the notes after them.", "values": {"host_band_gap_eV": 0.3, "stable_charges": [1, 0], "transition_levels": [{"charges": "+1/0", "above_valence_band_eV": 0.3, "below_conduction_band_eV": 0.0, "kind": "shallow donor"}], "formation_energy_with_fermi_level_at_valence_band_top_eV": {"+1": -0.18, "0": 0.12}, "formation_energy_with_fermi_level_in_mid_gap_eV": -0.03, "growth_for_these_energies": {"favours_the_defect": "most", "chemical_potentials_from_elements_at_0_K_eV": {"Sn": -0.13, "In": -0.61}, "in_equilibrium_with": ["the phases into which the crystal would decompose, in its place", "solid InAs from the Materials Project", "solid ZnGeAs₂ from the Materials Project", "solid GeAs from the Materials Project", "solid ZnSnAs₂ from the Materials Project"]}}, "structure": {"cell": {"a": 13.531, "b": 4.082, "c": 5.804, "beta": 115.29}, "sites": [["Zn", "2a", 0, 0, 0], ["In", "2a", 0.3321, 0, 0.3172], ["Ge", "2a", 0.662, 0, 0.6373], ["As", "2a", 0.1545, 0, 0.8793], ["As", "2a", 0.5065, 0, 0.229], ["As", "2a", 0.8328, 0, 0.5982]], "relaxed_in": "r²SCAN+rVV10", "starting_structure": "a calculated one from the Alexandria database"}, "ground_state": {"method": "r²SCAN+rVV10", "program": "our DFT code", "energy_above_hull_meV_per_atom": 26, "magnetic_order": "none"}, "notes_on_the_results": {"notes": ["Charges from +1 to −3 were calculated, in a supercell of 48 atoms whose images lie 10.0 Å apart. There, at one mean-value k-point, away from Γ, VASP relaxed 21 defect structures with PBEsol, and then, with r²SCAN+rVV10, the best at each charge that the defect held. A relaxation stops, often at its first step in the second functional, once it is predicted to gain under 4 meV more in the first or 8 meV in the second, and that gain is counted. One that runs out of steps may have up to 50 meV left. The size correction (after Kumagai and Oba) uses a static permittivity of 14.4 to 15.1 by axis, from our DFT code's perturbation theory with r²SCAN. That functional gives this crystal next to no gap, so the permittivity is a rough one, from a coarse k-mesh that avoids the points of high symmetry.", "Aligned by the mean electrostatic potential, HSE06's valence-band top lies 0.17 eV below r²SCAN+rVV10's, and its conduction-band bottom 0.14 eV above r²SCAN+rVV10's, whose gap is 0.00 eV with the supercell's settings. Since its bands meet or nearly do, r²SCAN+rVV10's edges needn't be the same states as HSE06's, so whatever rests on them is rough. Unless it is said below, a deep level stays put while those edges move, so its depth changes by that edge's shift.", "The level (+1/0) is shallow: no deeper state of its electron was found by a search that began in PBEsol, and a hydrogen-like model with a calculated band mass of 0.069 free-electron masses binds it by under 0.01 eV.", "At a charge of +1, it has 4 As at 2.60 to 2.66 Å, where In had 4 As at 2.61 to 2.65 Å.", "These energies put the crystal 26 meV per atom above its competing phases of other formulas, which is within the functional's error, so it is taken as level with them, which narrows the chemical potentials' range or fixes them.", "With the Fermi level at the valence-band top, the formation energy is 2.23 eV at a charge of −1, 3.76 eV at −2 and 5.46 eV at −3. By these runs those charges are never stable, and in a larger cell the defect may not keep them.", "With the Fermi level less than 0.18 eV above the valence-band top its energy is below zero, so it would form until it had pushed the Fermi level back.", "With so narrow a gap in r²SCAN the bands are far from parabolic, so the band mass is rough, and so is a shallow level's depth. Only the nearest neighbours are listed, so longer bonds may be left out.", "The remaining notes are on the crystal's structure and ground state.", "The ground state's bands, in r²SCAN+rVV10, touch or overlap only slightly, and that functional can close a real gap."]}, "run_times": {"this_property": ["Our DFT code, r²SCAN single point, 2 runs (6 atoms): 9 s (64 k-points) and 33 s (576 k-points) on 4 vCPUs.", "Our DFT code, r²SCAN single point with band energies, 2 runs (6 atoms, 320 k-points): 16 s (bands at 414 k-points) and 26 s (bands at 1,353 k-points) on 16 vCPUs (AMD EPYC).", "Our DFT code, r²SCAN single point with band energies, 2 runs (6 atoms): 9 s (135 k-points, bands at 4 k-points) and 12 s (320 k-points, bands at 15 k-points) on 4 vCPUs (AMD EPYC).", "Our DFT code, HSE06 single point with band energies, 4 runs (6 atoms, 135 k-points): from 96 s (bands at 4 k-points) to 2.7 min (bands at 6 k-points) on 16 vCPUs (AMD EPYC), summing to 9.1 min.", "Our DFT code, r²SCAN DFPT permittivity and Born charges with their ground state (6 atoms, 72 k-points): 81 s on 16 vCPUs (AMD EPYC).", "Our DFT code, r²SCAN DFPT Γ-point phonons with their ground state (6 atoms, 72 k-points): 6.0 min on 16 vCPUs (AMD EPYC).", "pydefect, finite-size charge corrections, 22 runs: 2 to 3 s each on 4 vCPUs (AMD EPYC), summing to 45 s.", "Its runs, timed or not, include those on the perfect crystal, and any on an element, but not those behind its hull of competing phases."]}}